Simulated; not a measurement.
{"formula": "Sc3RuGe3", "space_group": "C2/m", "property": "Bader charges", "method": {"name": "r²SCAN, with Bader's analysis of the density", "program": "our DFT code", "known_error": "In our tests on over 100 crystals, our DFT code's and VASP's mean charges of an element differed by 0.01 e in the median, and by about 0.3 e at most, in perchlorates, where our DFT code's match a calculation with all the electrons."}, "notes": ["Sites are numbered by element in the order of the structure's list, and are given only where an element's atoms differ by 0.05 e or more.", "A Bader charge is not an oxidation state: in a salt it's usually smaller, and in an alloy it also counts how the atoms share the space.", "Our own script averages the atoms' charges, and gives any maximum of the density on a bond between two like atoms of a non-metal or metalloid to those atoms.", "Electrons between the atoms, as in an electride, count as an atom's unless the density has a maximum there."], "structure": {"cell": {"a": 10.195, "b": 4.092, "c": 13.12, "beta": 110.07}, "sites": [["Sc", "4i", 0.0225, 0, 0.3766], ["Sc", "4i", 0.0987, 0, 0.921], ["Sc", "4i", 0.2374, 0, 0.2281], ["Ru", "4i", 0.256, 0, 0.5904], ["Ge", "4i", 0.3687, 0, 0.4519], ["Ge", "4i", 0.3732, 0, 0.9262], ["Ge", "4i", 0.4657, 0, 0.7641]], "relaxed_in": "r²SCAN", "starting_structure": "a calculated one from the Alexandria database"}, "values": {"mean_charges_e": {"Sc": 1.52, "Ru": -1.07, "Ge": -1.17}, "charges_of_unlike_sites_e": {"Sc1": 1.56, "Sc2": 1.48, "Sc3": 1.53, "Ge1": -0.52, "Ge2": -1.52, "Ge3": -1.46}, "mean_basin_volumes_Å3": {"Sc": 12.0, "Ru": 21.1, "Ge": 23.8}}, "ground_state": {"method": "r²SCAN", "program": "our DFT code", "energy_above_hull_meV_per_atom": 32, "magnetic_order": "none"}, "run_times": {"this_property": ["Our DFT code, r²SCAN single point with Bader charges (14 atoms, 400 k-points): 37 s on 16 vCPUs (Intel Xeon)."]}}